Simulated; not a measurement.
{"formula": "SrGa2S4", "space_group": "I422", "property": "effective masses", "method": {"name": "r²SCAN without spin–orbit coupling or phonons, as the bare bands' conductivity masses, averaged over each edge's carriers at 300 K", "program": "The DFT code and BoltzTraP2 26.3.1", "known_error": "In our tests against HSE06 with spin–orbit coupling, r²SCAN's mean masses were 8% off for the electrons of 12 semiconductors and 13% off for the holes of nine, which were mostly too light."}, "notes": ["A carrier's mass is the harmonic mean over directions.", "The distance to the next band is the least at one k-point, among the states within 0.1 eV of the edge.", "Coordinates of k are in the reciprocal axes of the conventional cell.", "The remaining notes are on the crystal's structure and ground state.", "The gap in r²SCAN is typically 20 to 30% too narrow, by our tests."], "caution": "The crystal's structure or ground state is in some doubt; see the notes after the results.", "structure": {"cell": {"a": 7.462, "c": 5.98}, "sites": [["Sr", "2a", 0, 0, 0], ["Ga", "4c", 0, 0.5, 0], ["S", "8j", 0.1642, 0.6642, 0.25]], "relaxed_in": "r²SCAN", "starting_structure": "a calculated one from the Alexandria database"}, "values": {"electron_mass_mₑ": 0.45, "electron_masses_by_direction_mₑ": {"in the ab plane": 0.5, "along c": 0.38}, "electron_density_of_states_mass_mₑ": 0.45, "effective_density_of_conduction_states_at_300_K_per_cm3": 7.5e+18, "conduction_bottom_at": "zone-boundary point k = (1, 0, 0)", "distance_to_the_next_conduction_band_eV": 1.74, "hole_mass_mₑ": 0.97, "hole_masses_by_direction_mₑ": {"in the ab plane": 0.87, "along c": 1.3}, "hole_density_of_states_mass_mₑ": 3.4, "effective_density_of_valence_states_at_300_K_per_cm3": 1.6e+20, "valence_top_at": "near k = (0.29, 0.29, 0)", "distance_to_the_next_valence_band_eV": 0.0}, "ground_state": {"method": "r²SCAN", "program": "dft", "energy_above_hull_meV_per_atom": 33, "magnetic_order": "none"}, "notes_on_the_results": {"notes": ["The remaining notes are on the crystal's structure and ground state.", "The crystal lies 33 meV per atom above another structure of this formula, one from the Materials Project in space group Fddd."]}, "run_times": {"this_property": ["r²SCAN single point with band energies, 3 runs (7 atoms, 4×4×4 k-mesh): from 6 s (bands at 1 k-point) to 10 s (bands at 49 k-points) on 4 vCPUs (AMD EPYC), summing to 24 s.", "r²SCAN single point with band energies, 4 runs (7 atoms, 4×4×4 k-mesh): from 6 s (bands at 226 k-points) to 23 s (bands at 320 k-points) on 16 vCPUs, summing to 47 s.", "BoltzTraP2, band interpolation and Boltzmann transport (7 atoms, 4 bands, 524 irreducible k-points): 16 s on 4 vCPUs (AMD EPYC).", "Together these used 15 vCPU-minutes."]}}